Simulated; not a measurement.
{"material": "amorphous In₁₇Ge₁₅Se₆₈", "nominal_atomic_percent": {"Ge": 15.0, "In": 17.0, "Se": 68.0}, "how_its_cells_were_made": "A learned potential (a NEP) cooled 6 melts of about 100 atoms (starting temperature 1200 K) at 0.7 K/ps, under 0.3 GPa, and another, PET-MAD, annealed them. VASP, in r²SCAN+rVV10 without spin, then relaxed each glass's atoms and volume at 0 K. The melts were cooled under a load, which was chosen to bring six trial glasses near their measured densities. So fast a quench leaves more disorder than a real glass has, and the composition may really crystallise or unmix.", "cell": "Number 3 of 6. One cell's values scatter about the glass's.", "atoms_in_the_cell": {"Ge": 15, "In": 16, "Se": 66}, "structure": {"method": "A learned potential's quench, last relaxed in r²SCAN+rVV10 by our DFT code.", "cubic_cell_side_angstrom": 14.156, "positions_angstrom": {"Ge": [[13.29, 5.6, 10.85], [1.04, 7.95, 1.4], [10.83, 2.11, 1.67], [8.44, 8.05, 1.14], [1.81, 13.84, 9.16], [7.2, 5.97, 7.71], [11.46, 10.71, 12.55], [4.5, 12.27, 10.7], [6.69, 10.49, 1.97], [11.02, 6.27, 7.69], [10.57, 7.02, 12.88], [4.19, 8.85, 11.2], [4.18, 6.73, 8.15], [7.19, 2.41, 7.13], [2.2, 6.09, 12.71]], "In": [[12.76, 12.49, 1.99], [3.08, 4.08, 2.14], [8.22, 13.05, 7.95], [13.79, 9.55, 4.39], [11.96, 12.45, 5.99], [3.99, 3.7, 5.68], [8.51, 10.43, 5.67], [6.19, 13.3, 4.8], [7.11, 1.64, 1.27], [3.13, 10.69, 3.32], [3.12, 0.55, 3.39], [2.7, 7.02, 4.52], [13.26, 1.45, 8.11], [9.77, 13.49, 14.03], [12.62, 14.14, 11.52], [13.1, 2.08, 4.56]], "Se": [[8.87, 3.24, 2.25], [2.65, 0.27, 0.78], [7.24, 13.63, 14.08], [2.19, 0.4, 11.41], [2.65, 4.5, 11.08], [0.73, 10.71, 2.24], [0.65, 1.43, 0.89], [12.01, 7.61, 0.5], [1.33, 5.35, 0.68], [4.76, 5.28, 3.74], [3.62, 12.8, 5.03], [0.25, 7.34, 12.07], [8.18, 0.61, 5.88], [8.05, 11.89, 3.42], [1.96, 2.81, 4.16], [10.47, 8.9, 11.39], [11.23, 8.05, 6.12], [4.54, 0.36, 11.44], [11.2, 5.01, 11.8], [13.82, 10.78, 12.53], [6.74, 11.45, 10.91], [13.04, 6.8, 8.8], [0.22, 13.97, 3.78], [13.75, 12.98, 9.3], [10.98, 4.16, 6.58], [4.76, 11.69, 1.53], [8.45, 2.47, 9.13], [8.43, 6.33, 13.66], [6.39, 9.19, 10.35], [0.77, 9.45, 6.75], [13.37, 3.86, 6.58], [10.67, 14.11, 2.63], [6.43, 11.43, 6.91], [9.07, 6.56, 9.04], [3.38, 8.22, 2.22], [10.81, 11.13, 0.64], [2.48, 5.56, 6.9], [10.47, 12.58, 11.41], [0.16, 7.02, 3.64], [3.52, 12.31, 8.54], [10.89, 1.64, 13.5], [5.62, 1.45, 3.43], [12.57, 3.47, 2.45], [9.07, 7.97, 5.12], [13.99, 12.96, 13.52], [1.66, 1.43, 7.61], [12.05, 2.18, 10.26], [5.8, 3.19, 13.68], [5.63, 5.32, 9.39], [10.48, 7.75, 2.34], [11.54, 10.83, 3.98], [2.93, 9.35, 5.82], [5.84, 7.66, 6.7], [4.89, 2.01, 7.38], [7.83, 0.37, 10.01], [10.18, 11.32, 7.59], [7.77, 4.42, 5.98], [3.28, 10.81, 12.13], [4.21, 7.31, 13.02], [0.38, 12.51, 5.66], [11.47, 0.82, 6.26], [2.78, 8.17, 9.41], [3.62, 2.56, 14.15], [7.73, 9.96, 14.08], [0.42, 3.57, 10.88], [6.77, 8.23, 2.85]]}}, "density": {"method": "The volume that VASP's r²SCAN+rVV10 gave after the learned potential's quench.", "known_error": "It was about 4% under the measured density in 32 chalcogenide glasses and films.", "g_per_cm3": 4.76}, "thermal_conductivity": {"method": "Calculated by the harmonic theory of Allen and Feldman, in r²SCAN+rVV10 without spin, by our plane-wave PAW DFT code. That relaxed the cell's atoms again at its volume, to 0.003 eV/Å, and found its force constants by perturbation theory, at 300 eV and Γ. They were interpolated to 4×4×4 wavevectors, with the long-ranged forces of the Born charges. A mode's diffusivity sums its couplings to the others by the heat flux, and we gave that sum's delta function a Gaussian's standard deviation of 0.42 meV, which is four spacings of the lower half of the modes. The modes have Bose–Einstein statistics, and the structure is frozen at every temperature. Anharmonicity, the long free paths of sound waves, any electrons' heat and a film's interfaces are left out.", "known_error": "It usually reads low, and it failed its check on changes. For about 35 chalcogenide glasses and films at room temperature, it gave a median of about 0.75 of the measured value, and 0.6 to 1.15 for eight in ten. Most bulk selenides read about 0.7, as did Ge₂Sb₂Te₅, the best-measured film, while one laboratory's films and two Te-rich glasses mostly read high. It followed the changes among bulk Ge–Ga–Se glasses, but among like tellurides it did worse than assuming none. Other temperatures are unchecked, and many such glasses soften or crystallise below 600 K.", "at_300_k_w_per_m_k": 0.149, "along_x_y_and_z_at_300_k_w_per_m_k": [0.165, 0.149, 0.134], "by_temperature_w_per_m_k": {"100 K": 0.133, "150 K": 0.142, "200 K": 0.146, "250 K": 0.148, "300 K": 0.149, "400 K": 0.15, "500 K": 0.151, "600 K": 0.151}}, "dielectric_response": {"method": "Perturbation theory in r²SCAN+rVV10 by our DFT code, on one shifted k-point, with the ions' part from the harmonic modes at Γ. One soft mode can dominate that part in a cell.", "known_error": "These weren't checked against measurements, and defect levels in a quenched cell's gap can inflate them. In 99 chalcogenide cells the electronic constant was a median 6% above that of a method in VASP, and the static one 9%. In this cell, the program warned that the k-points may be too few for this response.", "electronic_dielectric_constant": 7.03, "static_dielectric_constant": 12.2, "mean_born_charges_e": {"Ge": 2.48, "In": 2.85, "Se": -1.25}}, "run_times": ["r²SCAN+rVV10 relaxation, perturbation theory with a field and Allen–Feldman sums in our DFT code (97 atoms): 1,000 s on 16 vCPUs (AMD EPYC)."]}